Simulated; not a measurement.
{"formula": "CoP", "space_group": "Cmc2_1", "property": "optical response and colour of a metal", "method": {"name": "r²SCAN", "program": "dft", "known_error": "In our tests on 21 metals, its reflectance near 633 nm missed the measured one by 4 percentage points in the median, but by 19 to 28 in copper, TiN and AuAl₂, and in an earlier test by 38 in VN."}, "notes": ["The spectrum is that of independent particles, without local fields or spin–orbit coupling. The free electrons' damping isn't calculated, but taken as 0.1 eV. The transitions between bands are smeared by 0.1 eV, and their lifetimes, which would smooth peaks and dips, are left out.", "A reflectance is a flat surface's at normal incidence, and the colour is that of its mirror reflection in daylight. They and ε are means over polarisations. The film is free-standing and has that mean ε, and the sunlight is AM1.5G. The sphere is far smaller than the wavelength, and a value for a range is a mean over photon energy.", "The lowest plasmon is taken as the first energy at which ε₁ rises through zero with an ε₂ under 2, or under 5 if that zero is sharp. The strongest peak of energy loss can lie far higher. Over 8 eV ε₁ often grazes zero, so the plasmon can be many eV wide, and another zero could have counted. Its energy hasn't been tested against measurement.", "The remaining notes are on the crystal's structure and ground state.", "r²SCAN puts the magnetic metals Cr, Fe and Co too low in energy beside many of their compounds, so one that has been made can seem unstable, most of all where that element is among its competing phases."], "values": {"unscreened_plasma_energy_of_free_electrons_eV": 1.66, "least_unscreened_plasma_energy_over_polarisations_eV": 1.28, "polarisation_of_plasmon_and_onset": "along a", "lowest_plasmon_eV": 22.36, "interband_onset_eV": null, "reflectance_percent": {"450 nm": 47, "550 nm": 50, "633 nm": 52, "650 nm": 52}, "permittivity_at_633_nm": {"ε1": 9.8, "ε2": 24}, "interband_ε2": {"0.5 eV": 34, "0.75 eV": 26, "1 eV": 22, "1.25 eV": 22, "1.5 eV": 26, "2 eV": 23, "3 eV": 17, "5 eV": 14}, "colour_CIELAB": {"L*": 76, "a*": 2, "b*": 2, "C*": 3}, "sunlight_absorbed_by_an_opaque_piece_percent": 49, "daylight_through_a_10_nm_film_percent": 21, "width_of_hyperbolic_range_eV": 0.0, "absorption_of_a_small_sphere_in_water_um2_per_um3": {"400 to 700 nm": 10, "700 to 1350 nm": 3.4}, "mean_interband_ε2_from_800_to_2500_nm": 25}, "structure": {"cell": {"a": 9.756, "b": 5.799, "c": 4.944}, "sites": [["Co", "4a", 0, 0.0408, 0], ["Co", "8b", 0.1395, 0.4438, 0.0316], ["P", "4a", 0, 0.3067, 0.3269], ["P", "8b", 0.1651, 0.1866, 0.7002]], "relaxed_in": "r²SCAN", "starting_structure": "a guess, made by putting other elements into another crystal's structure, and relaxing or resizing it with learned potentials"}, "ground_state": {"method": "r²SCAN", "program": "dft", "energy_above_hull_meV_per_atom": 42, "magnetic_order": "none"}, "notes_on_the_results": {"notes": ["The free electrons' plasma energy is 1.66 eV (1.9 along a, 1.7 along b and 1.3 along c). The plasmon is given for light polarised along a, where the crystal conducts best. That polarisation's ε₁ first rises through zero at 0.23 eV, but with an ε₂ of 60 that is too damped to count as a plasmon. The lowest zero that is sharp, or has little loss, is the plasmon at 22.36 eV.", "Up to 8 eV, the mean ε₂ of the transitions between bands has a local peak of 26 at 1.5 eV. For light polarised along a, the ε₂ of the transitions between bands is already over 1 at 0.3 eV, the lowest energy that is looked at, so no onset is given. A clear window, in which it stays under 1 just above the plasmon, is looked for only where the plasmon lies under 5 eV.", "At 633 nm, by axis, ε is 5.7 + 28i along a, 13 + 26i along b and 11 + 17i along c. Depending on the polarisation, it reflects 56% along a, 53% along b and 46% along c, a contrast of 10 points.", "The absorption of a small sphere of it in water has no strong, clear peak between 0.5 and 5 eV, but rises to 33 μm² per μm³ by 5 eV. The sphere's plasmon needs ε₁ near −3.5 and a small ε₂.", "From 3.08 eV to 3.61 eV, ε₁ is negative for one polarisation and positive for another, and that is the widest of several such stretches. But to count as hyperbolic it has to be larger in size than ε₂ in both, and no such range is 0.05 eV wide. Within that stretch it comes nearest at 3.32 eV, where ε is 1.3 + 11i along a, −1.9 + 15i along b and 11 + 13i along c.", "The remaining notes are on the crystal's structure and ground state.", "The crystal lies 42 meV per atom above another structure of this formula, a measured one (COD 9008928) in space group Pnma."]}, "run_times": {"this_property": ["r²SCAN single point with independent-particle optics (12 atoms, 504 k-points, 252-point k-mesh for the optics, 143 bands, k·p interpolation between the k-points): 2.0 min on 4 vCPUs (Intel Xeon)."]}}